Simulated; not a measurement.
{"formula": "SrYNi2P2", "space_group": "P6_3/mmc", "property": "plasma frequency and Fermi velocity", "method": {"name": "r²SCAN", "program": "The DFT code and BoltzTraP2 26.3.1", "known_error": "In our tests on 28 metals, its plasma frequencies missed the measured ones by 13% in the median and were mostly too high, most of all in the magnets Fe and FeSn, at 1.7 and 2.6 times the measured."}, "notes": ["BoltzTraP2 interpolated the bands from 244 irreducible k-points. The sums over the Fermi surface are at 300 K, without spin–orbit coupling. The plasma frequency is Drude's, unscreened. All electrons are taken to have one mean free path λ, which isn't calculated. Correlations that make electrons heavier are left out."], "structure": {"cell": {"a": 3.897, "c": 16.687}, "sites": [["Sr", "2b", 0, 0, 0.25], ["Y", "2a", 0, 0, 0], ["Ni", "4f", "1/3", "2/3", 0.115], ["P", "4f", "1/3", "2/3", 0.6152]], "relaxed_in": "r²SCAN", "starting_structure": "a calculated one, made by putting other elements into a structure from the Materials Project or the Crystallography Open Database and relaxing it with the learned potential PET-OMat"}, "values": {"plasma_frequency_eV": 3.67, "rms_fermi_velocity_1e5_m_per_s": 5.7, "resistivity_times_mean_free_path_1e-16_ohm_m2": 21.9, "lowest_plasma_frequency_eV": 0.64, "highest_plasma_frequency_eV": 4.48, "resistivity_times_mean_free_path_along_best_axis_1e-16_ohm_m2": 14.9, "resistivity_times_mean_free_path_along_worst_axis_1e-16_ohm_m2": 377}, "ground_state": {"method": "r²SCAN", "program": "dft", "energy_above_hull_meV_per_atom": 14, "magnetic_order": "none"}, "notes_on_the_results": {"notes": ["The plasma frequency is 4.48 eV in the ab plane and 0.64 along c, with a root mean square of 3.67. On their own k-mesh, these sums have 0.29 states per eV and atom at the Fermi level.", "The resistivity times λ is 14.9 × 10⁻¹⁶ Ω m² in the ab plane and 377 along c, with a harmonic mean of 21.9."]}, "run_times": {"this_property": ["r²SCAN single point with band energies (12 atoms, 300 k-points, bands at 38 k-points): 19 s on 4 vCPUs (Intel Xeon).", "r²SCAN single point with band energies, 4 runs (12 atoms, 300 k-points): from 13 s (bands at 99 k-points) to 27 s (bands at 320 k-points) on 16 vCPUs (Intel Xeon), summing to 74 s.", "BoltzTraP2, band interpolation and Boltzmann transport, 3 runs (12 atoms, 10 bands): from 5 s (38 irreducible k-points) to 5 s (244 irreducible k-points) on 4 vCPUs (Intel Xeon), summing to 15 s.", "Together these used 22 vCPU-minutes."]}}